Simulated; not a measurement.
{"material": "amorphous Si₀.₇Er₀.₃O₁.₈₅ on 4H-SiC", "family": "amorphous insulators on GaN and silicon carbide", "design": {"channel": "4H-SiC", "host": "Si", "guest": "Er", "share": 0.3, "nitrogen": 0}, "what": "band alignment of amorphous Si₀.₇Er₀.₃O₁.₈₅ on 4H-SiC(0001)", "method": "The line-up is the mean of 10 stacks in r²SCAN, and the insulator's edges are the median of 6 vibrating cells in dielectric-dependent PBE0. All were quenched with the learned potential PET-MAD. The channel's edges are HSE06's, with spin–orbit coupling. The code is our DFT code, but for the channel's lattice and spin–orbit shift and the permittivity, which are VASP's. The interfaces are abrupt, with no interlayer. A stack has a gap if r²SCAN gives it over 0.3 eV at its one k-point. The others are averaged in, and the barriers are unsound if they are the majority. The optical permittivity is from r²SCAN in VASP.", "check_against_measurements": {"summary": "Barriers for holes were compared with 18 photoemission values from three groups, mostly of simple oxides on GaN. A change of insulator within one group's values was 0.63 eV off, against 1.03 eV for predicting no change, but among the metal oxides alone it was hardly better than predicting no change. Barriers for electrons failed the same check (1.6 eV off, no better than no change), and oxynitrides, the interface's own dipole and the other properties are unchecked.", "properties": {"barrier for holes": {"bar": "missed, with an error in a change of 0.63 eV, where 0.5 was allowed and predicting no change gives 1.03", "least_change_taken_as_resolved": "0.65 eV"}}, "failed": {"barrier for electrons": "an error in a change of 1.63 eV, against a bar of 0.50 and 1.60 for predicting no change"}}, "known_limit": "Against 12 measured cases on GaN and SiC, ten of this method's conduction edges were within about 0.8 eV, as often high as low. MgO's was about 3 eV too low, and that of an oxide of Al and Ti 1.5 eV too high. So a change in the barrier for electrons between insulators was no better than predicting none. Where our DFT code holds a lanthanide's 4f shell in the core, it uses pslibrary's PAW files with an added f projector. That projector was set by agreement with VASP, so a repeat in VASP isn't wholly independent.", "caveats": ["The learned potential treated Er as Y. DFT has Er with its 4f shell in the core, so the edges leave out any 4f levels.", "By our own rule, a cell is partly crystallised if its cations' strongest Bragg peak is over half a perfect crystal's. Glassy ones have 0.15 to 0.4 of it, and some lie between.", "The hybrid's gaps of these glasses can miss those of real films by about 2 eV either way. Silica's is 9.9 eV against a measured 8.9 (Afanas'ev and Stesmans, 2000), and MgO's barriers on GaN are 2.3 eV for holes and 0.1 for electrons, against a measured 1.2 and 2.8 (Supardan and colleagues, 2019)."], "against_photoemission": "This very pair wasn't compared. In the check's SiO₂ on 4H-SiC, the insulator's conduction edge over the channel's valence edge is 0.13 eV above one group's measured value, and the barrier for holes is 0.88 eV above one group's measured value. This design may miss by another amount.", "percent_of_stacks_with_a_gap": 100.0, "channel_gap_ev": 3.137, "values": {"electron_barrier_ev": 2.209, "hole_barrier_ev": 2.549, "insulator_gap_ev": 7.895, "density_g_cm3": 4.06, "optical_permittivity": 2.572}, "standard_errors_of_sampling": {"electron_barrier_ev": 0.153, "hole_barrier_ev": 0.144, "insulator_gap_ev": 0.1, "density_g_cm3": 0.066, "optical_permittivity": 0.025}, "partly_crystallised_but_counted_with_the_rest": {"stacks": "0 of 10", "cells_of_the_glass": "0 of 6"}, "definitions": "The barrier for holes is the channel's valence edge less the insulator's, and that for electrons is the insulator's conduction edge less the channel's. By our own rule, the glass's valence edge passes over one filled level for every 20 anions, which in oxides usually puts it 0.2 to 0.7 eV under the highest, and with nitrogen can put it further. Its conduction edge passes over up to as many empty levels that are spread over fewer than ten atoms.", "run_times": ["r²SCAN and HSE06 on the channel's crystal in our DFT code (8 atoms): 8 s on 16 vCPUs (Intel Xeon).", "melt, quench and vibrations of the glass with PET-MAD, 6 runs (114 atoms): 875 to 1,836 s each on 4 vCPUs (AMD EPYC, Intel Xeon).", "r²SCAN relaxation of the glass in our DFT code, 6 runs (114 atoms): 257 to 778 s each on 16 vCPUs (AMD EPYC, Intel Xeon).", "levels of the glass in our DFT code, once with HSE06 and twice with dielectric-dependent PBE0, 6 runs (114 atoms): 274 to 565 s each on 16 vCPUs (AMD EPYC).", "melt and quench of the insulator on the channel with PET-MAD, 10 runs (277 atoms): 993 to 1,587 s each on 16 vCPUs (AMD EPYC).", "r²SCAN relaxation of the stack in our DFT code, 10 runs (373 atoms): 217 to 837 s each on 16 vCPUs (AMD EPYC, Intel Xeon)."]}